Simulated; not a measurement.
{"formula": "ScRu2Ge2", "space_group": "I4/mmm", "property": "optical response and colour of a metal", "method": {"name": "r²SCAN", "program": "dft", "known_error": "In our tests on 21 metals, its reflectance near 633 nm missed the measured one by 4 percentage points in the median, but by 19 to 28 in copper, TiN and AuAl₂, and in an earlier test by 38 in VN."}, "notes": ["The spectrum is that of independent particles, without local fields or spin–orbit coupling. The free electrons' damping isn't calculated, but taken as 0.1 eV. The transitions between bands are smeared by 0.1 eV, and their lifetimes, which would smooth peaks and dips, are left out.", "A reflectance is a flat surface's at normal incidence, and the colour is that of its mirror reflection in daylight. They and ε are means over polarisations. The film is free-standing and has that mean ε, and the sunlight is AM1.5G. The sphere is far smaller than the wavelength, and a value for a range is a mean over photon energy.", "The lowest plasmon is taken as the first energy at which ε₁ rises through zero with an ε₂ under 2, or under 5 if that zero is sharp. The strongest peak of energy loss can lie far higher. Over 8 eV ε₁ often grazes zero, so the plasmon can be many eV wide, and another zero could have counted. Its energy hasn't been tested against measurement."], "structure": {"cell": {"a": 4.194, "c": 9.568}, "sites": [["Sc", "2a", 0, 0, 0], ["Ru", "4d", 0, 0.5, 0.25], ["Ge", "4e", 0, 0, 0.3718]], "relaxed_in": "r²SCAN", "starting_structure": "a calculated one from the Open Quantum Materials Database"}, "values": {"unscreened_plasma_energy_of_free_electrons_eV": 4.27, "least_unscreened_plasma_energy_over_polarisations_eV": 3.79, "polarisation_of_plasmon_and_onset": "along c", "lowest_plasmon_eV": 17.95, "interband_onset_eV": null, "reflectance_percent": {"450 nm": 43, "550 nm": 43, "633 nm": 47, "650 nm": 47}, "permittivity_at_633_nm": {"ε1": 5.1, "ε2": 18}, "interband_ε2": {"0.5 eV": 44, "0.75 eV": 31, "1 eV": 20, "1.25 eV": 11, "1.5 eV": 12, "2 eV": 17, "3 eV": 12, "5 eV": 9.6}, "colour_CIELAB": {"L*": 72, "a*": 2, "b*": 1, "C*": 2}, "sunlight_absorbed_by_an_opaque_piece_percent": 49, "daylight_through_a_10_nm_film_percent": 30, "width_of_hyperbolic_range_eV": 0.0, "absorption_of_a_small_sphere_in_water_um2_per_um3": {"400 to 700 nm": 15, "700 to 1350 nm": 7.7}, "mean_interband_ε2_from_800_to_2500_nm": 22}, "ground_state": {"method": "r²SCAN", "program": "dft", "energy_above_hull_meV_per_atom": 75, "magnetic_order": "none"}, "notes_on_the_results": {"notes": ["The free electrons' plasma energy is 4.27 eV (3.8 across c and 5.1 along c). The plasmon is given for light polarised along c, where the crystal conducts best. That polarisation's ε₁ first rises through zero at 1.84 eV, but with an ε₂ of 9.6 that is too damped to count as a plasmon. The lowest zero that is sharp, or has little loss, is the plasmon at 17.95 eV.", "Up to 8 eV, the mean ε₂ of the transitions between bands has local peaks of 44 at 0.6 eV and 17 at 1.9 eV. For light polarised along c, the ε₂ of the transitions between bands is already over 1 at 0.3 eV, the lowest energy that is looked at, so no onset is given. A clear window, in which it stays under 1 just above the plasmon, is looked for only where the plasmon lies under 5 eV.", "At 633 nm, by axis, ε is 7.0 + 22i across c and 1.1 + 9.0i along c. Depending on the polarisation, it reflects 51% across c and 38% along c, a contrast of 13 points.", "The absorption of a small sphere of it in water has no strong, clear peak between 0.5 and 5 eV, but rises to 46 μm² per μm³ by 5 eV. The sphere's plasmon needs ε₁ near −3.5 and a small ε₂.", "From 6.31 eV to 7.39 eV, ε₁ is negative for one polarisation and positive for another, and that is the widest of several such stretches. But to count as hyperbolic it has to be larger in size than ε₂ in both, and no such range is 0.05 eV wide. Within that stretch it comes nearest at 7.12 eV, where ε is −2.0 + 4.8i across c and 1.7 + 6.7i along c."]}, "run_times": {"this_property": ["r²SCAN single point with independent-particle optics (5 atoms, 864 k-points, 78 bands, k·p interpolation between the k-points): 76 s on 4 vCPUs (Intel Xeon)."]}}